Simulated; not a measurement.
{"formula": "CaAu2Zn10", "space_group": "Fmmm", "property": "Mössbauer parameters", "of": {"nucleus": "197Au"}, "method": {"name": "r²SCAN", "program": "dft", "known_error": "Those of linear gold(I) were 11 to 38% too small, and those of square-planar gold(III) up to 1.9 mm/s off, most of all where the measured one is near zero."}, "notes": ["Spin–orbit coupling is left out, which can move the gradients at and beside Au. In our tests it moved some heavy elements' by next to nothing, and Bi's in Bi₂Se₃ by over half."], "structure": {"cell": {"a": 5.391, "b": 12.349, "c": 12.698}, "sites": [["Ca", "4a", 0, 0, 0], ["Au", "8e", 0.25, 0.25, 0], ["Zn", "8d", 0.25, 0, 0.25], ["Zn", "16m", 0, 0.108, 0.385], ["Zn", "16m", 0, 0.1771, 0.1793]], "relaxed_in": "r²SCAN", "starting_structure": "a calculated one from the Alexandria database"}, "values": {"sites": {"Au": {"isomer_shift_mm_per_s": null, "quadrupole_splitting_mm_per_s": -1.48, "Vzz_1e21_V_per_m2": -13.9, "asymmetry": 0.13, "Vzz_axis": "towards a neighbouring Au"}}}, "ground_state": {"method": "r²SCAN", "program": "dft", "energy_above_hull_meV_per_atom": 78, "magnetic_order": "none"}, "notes_on_the_results": {"notes": ["The parameters are for atoms at rest. Velocities are for the γ ray of 77.3 keV. The splitting has the sign of eQVzz, for the ground level's tabulated quadrupole moment Q of +547 mb (Stone, IAEA, INDC(NDS)-0833, 2021).", "At Au the isomer shift comes out as +2.17 mm/s.", "By Löwdin's projections in the DFT code, Au's d orbitals hold 9.74 electrons, and dxy + dx²−y² − (dxz + dyz)/2 − dz² is +0.03, with z along the axis of Vzz. These counts move charge from anions to cations, so they compare only between sites with like neighbours, and to about 0.03 electron. A positive imbalance makes Vzz more positive, but uneven p orbitals, which aren't counted, often outweigh it.", "The isomer shift is against a source in Pt, from the density at the nucleus by a straight line that is fitted to the measured shifts of 12 sites. It misses those by nearly a fifth of their range, so the shift isn't given as a value."]}, "run_times": {"this_property": ["r²SCAN single point with electric field gradients (13 atoms, 864 k-points): 2.7 min on 4 vCPUs (Intel Xeon).", "r²SCAN single point with electric field gradients on a coarser k-mesh as a check (13 atoms, 500 k-points): 72 s on 4 vCPUs (Intel Xeon).", "r²SCAN single point (13 atoms, 500 k-points): 18 s on 16 vCPUs (Intel Xeon).", "Together these used 20 vCPU-minutes."]}}